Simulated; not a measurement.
{"defect": "La in place of Hf", "place": "2.9 Å from the electrode's outer plane at interface 1", "stack": "amorphous HfO₂ and amorphous SiO₂ between TiN(001) electrodes with 1.7 more O per nm²", "series": ["La in place of the oxide's cation, in a stack of amorphous HfO₂ and amorphous SiO₂ between TiN(001) electrodes with 1.7 more O per nm², by its depth", "Impurities in place of the oxide's cation at interface 1, in a stack of amorphous HfO₂ and amorphous SiO₂ between TiN(001) electrodes with 1.7 more O per nm², by the element"], "model": "The clean cell has 311 atoms and an area of 116 Å², with sides of 10.8 and 10.8 Å. It repeats the electrode and the oxide with no vacuum, so it's a shorted capacitor with two interfaces, whose outer planes of metal are 23.0 Å apart. The amorphous HfO₂ lies at interface 1 and reaches 12.2 Å from it, and the amorphous SiO₂ at interface 2. The electrode is 5 atomic planes of rock-salt TiN(001). It has r²SCAN's lattice. The oxide has 2 O atoms beyond its formula for each interface. So thin a glass lies partly in layers along the electrodes. The clean stack has fields of its own, which a charged defect feels: its bands fall towards the boundary between the oxides from both sides, by about 1.2 eV through the SiO₂. The learned potential PET-MAD melted the oxide and cooled it over 19 ps to its bulk's density, with springs that kept the electrode whole, the silica fully bonded and the layers from mixing. r²SCAN took the lowest of 3 such stacks, tried 56 local disturbances on it (none of the last round lowered it by over 0.06 eV), and relaxed its atoms and period. It is one model, and a real interface has many structures. A barrier comes from a straight line through the oxide's inner potentials, extended towards the metal, though in a glass they can bend. ", "method": "Plane-wave PAW DFT, with waves that fade out about a cutoff of 510 eV and end at 561, a shifted 2×2×1 k-mesh and 0.2 eV of Gaussian smearing, extrapolated to none. The meta-GGA r²SCAN relaxed all the atoms. The screened hybrid HSE06, the meta-GGA LAK and the GGA PBEsol are single points on its structures. Each functional's last run had a search for lower electronic states, and a free spin unless a note says otherwise. A hybrid gives the oxide the widest gap of these, and is the least suited to the metal. The learned potential PET-MAD relaxed 13 starts at this site. r²SCAN relaxed 3 of the resulting forms. Before r²SCAN's lowest form was chosen, another learned potential relaxed 64 distortions of the best so far, and r²SCAN relaxed 1 of the new forms that it gave. The lattice is the clean stack's. Every formation energy includes r²SCAN's step to a 4×4×1 mesh, which is +0.01 eV. The oxide's band edges are its bulk's in the same functional, lined up by the potential at its inner atoms. A glass's lie in the tails of its bands. The cell is neutral, so any charge on the defect comes from the electrodes, whose Fermi level sets it. Every value is for this cell's 8.6 × 10¹³ defects per cm², with no correction to a lone defect. Inside the oxide that density favours smaller charges, lowers a positive defect's levels and raises a negative one's. No value has vibrations or temperature.", "known_errors": "That failed our check, as it did no better between like cases than predicting no change. Against 8 measured barriers for electrons, in stacks with oxidised interfaces, HSE06 was 0.80 eV off on average (25% of their size), mostly too low. That failed our check, as it did no better between like cases than predicting no change. A defect's shift of the barrier had the measured sign in 9 of 9 cases in HSE06, as a median over sites, though 7 of those medians were under 0.1 eV. No formation energy or size of a shift was checked. Where this model's barriers differ from a real gate's, a defect inside the oxide can take another charge there, and its energy differs by about its charge times that. In r²SCAN, doubling the cell's area (at one k-point) lowered the formation energies of charged defects inside the oxide by 0.07 to 0.21 eV in HfO₂ (four cases, averaging 3.5% of their mean size) and by 0.4 to 0.5 eV in SiO₂ (three, 23%). It moved two in amorphous Al₂O₃ by −0.1 and +0.7 eV, the second of which had rebuilt the small cell's glass, and two at an interface by up to 0.06 eV. A harder search, from other random starts, agreed within 0.02 eV in 22 of 23 sampled cases, and lowered one O vacancy in a glass by 1.4 eV (23%). Both used only PET-MAD. Further starts from another learned potential lowered 5 of 50 cases by over 0.1 eV, by a median of 0.4 eV (19%) and up to 4.8, and the method says whether this case had those. No search annealed, so a lower form can still be missed, above all in a glass.", "notes": ["In r²SCAN the bonding also changed over 5 Å from the defect (Hf137–O178), which is particular to this model, and the bands' shifts include that dipole."], "conventions": "A formation energy exchanges atoms with double hcp La and hcp Hf. A solid element has its r²SCAN structure and no spin, and a hybrid's energy for a metal is a doubtful zero. Edges and peaks count from the Fermi level, and the near atoms' places from the defect, with z rising through the oxide from interface 1 to 2. The barrier runs from the Fermi level to the oxide's conduction edge. The bands' shift fades towards a far electrode because the two are shorted. The barrier's shift follows that of the bands back to the nearer interface, and a positive one raises the electrode's effective work function. A peak is one in the density of Kohn–Sham states on the oxide's atoms near the defect, between −5 and +2.8 eV, and isn't a charge transition level. An orbital of both spins that lay wholly on those atoms would count as two states.", "the_site_in_the_clean_stack_in_r²SCAN": [{"atom": "Hf140", "bonds_angstrom": ["O 2.00", "O 2.03", "O 2.13", "O 2.14", "O 2.18", "O 2.18", "N 2.54"], "bader_charge": 2.63}], "formation_energy_eV": {"HSE06": 0.78, "LAK": 0.99, "r²SCAN": 0.81, "PBEsol": 0.71}, "shift_of_that_barrier_eV": {"HSE06": -0.09, "LAK": -0.07, "r²SCAN": -0.07, "PBEsol": -0.07}, "agreement_of_the_functionals": {"formation_energy": "the same sign in all, with a spread of 0.28 eV, or 34% of its mean size", "shift_of_the_barrier": "the same sign in all, with a spread of 0.02 eV, or 27% of its mean size"}, "relaxed_structure": {"r²SCAN": {"bonds_angstrom": {"La312": {"O166": 2.19, "O219": 2.32, "O213": 2.34, "O217": 2.44, "O165": 2.48, "O233": 2.52, "N112": 2.85}}, "new_bonds_between_host_atoms_angstrom": {"Hf137–O178": 2.55, "O154–Hf227": 2.22}, "broken_bonds_angstrom": {"O141–Hf227": 3.35, "Hf149–O198": 2.88, "O203–Hf227": 3.49}, "largest_move_of_a_host_atom_angstrom": {"within 5 Å": 0.85, "beyond": 0.48}, "near_atoms_angstrom": {"La312": [0.0, 0.0, 0.0], "O166": [-1.52, -0.07, 1.58], "O219": [0.59, -2.06, -0.87], "O213": [1.95, 1.03, -0.78], "O217": [-0.58, 2.24, -0.75], "O165": [-2.32, -0.21, -0.84], "O233": [1.83, -0.84, 1.51], "N112": [-0.09, 0.15, -2.84], "Hf199": [2.4, -2.06, -0.1], "Hf156": [1.16, 3.07, -0.03], "O141": [1.35, 2.38, 1.97], "Hf195": [-2.93, -1.57, 0.7], "O180": [-2.9, 1.32], "Hf205": [-2.84, 1.91, -0.5], "Ti123": [0.34, -1.97, -2.88], "Ti116": [1.92, 0.61, -2.92], "Ti124": [-2.18, -0.3, -2.89]}}}, "electrons": {"HSE06": {"oxide_edges_nearest_the_defect_in_the_clean_stack_eV": {"valence": -4.21}, "those_edges_as_the_layer_of_defects_shifts_them_eV": {"valence": -4.07, "conduction": 1.49}, "peaks_that_it_adds_in_that_gap": "none found", "bader_electrons_gained_by_the_electrode": -0.5, "bader_charges": {"La312": 2.13, "O219": -1.33, "O213": -1.41, "O217": -1.39, "O165": -1.39, "O233": -1.37}, "their_changes_from_the_clean_stack": {"O166": 0.01, "O219": 0.01, "O213": 0.01, "O217": 0.01, "O165": 0.01, "O233": -0.01}, "spin_on_the_near_atoms_muB": 0.0, "shift_of_the_oxide's_bands_eV_by_distance_from_that_interface": {"5 Å": 0.13, "8 Å": -0.05, "11 Å": -0.11, "15 Å": -0.09, "19 Å": -0.05}}, "LAK": {"oxide_edges_nearest_the_defect_in_the_clean_stack_eV": {"valence": -3.52}, "those_edges_as_the_layer_of_defects_shifts_them_eV": {"valence": -3.38, "conduction": 1.2}, "peaks_that_it_adds_in_that_gap": "none found", "bader_electrons_gained_by_the_electrode": -0.51, "bader_charges": {"La312": 2.11, "O219": -1.33, "O213": -1.41, "O233": -1.37}, "their_changes_from_the_clean_stack": {"O166": 0.02, "O219": 0.02, "O213": 0.01, "O217": 0.01, "O165": 0.01, "O233": -0.01}, "spin_on_the_near_atoms_muB": 0.0, "shift_of_the_oxide's_bands_eV_by_distance_from_that_interface": {"5 Å": 0.13, "8 Å": -0.05, "11 Å": -0.1, "15 Å": -0.08, "19 Å": -0.04}}, "r²SCAN": {"oxide_edges_nearest_the_defect_in_the_clean_stack_eV": {"valence": -3.37}, "those_edges_as_the_layer_of_defects_shifts_them_eV": {"valence": -3.23, "conduction": 1.21}, "peaks_that_it_adds_in_that_gap": "none found", "bader_electrons_gained_by_the_electrode": -0.48, "bader_charges": {"La312": 2.09, "O166": -1.31, "O219": -1.3, "O217": -1.36, "O165": -1.36, "O233": -1.35}, "their_changes_from_the_clean_stack": {"O166": 0.01, "O219": 0.01, "O213": 0.01, "O217": 0.01, "O165": 0.01, "O233": -0.01}, "spin_on_the_near_atoms_muB": 0.0, "shift_of_the_oxide's_bands_eV_by_distance_from_that_interface": {"5 Å": 0.13, "8 Å": -0.04, "11 Å": -0.1, "15 Å": -0.08, "19 Å": -0.04}}, "PBEsol": {"oxide_edges_nearest_the_defect_in_the_clean_stack_eV": {"valence": -2.94}, "those_edges_as_the_layer_of_defects_shifts_them_eV": {"valence": -2.81, "conduction": 1.08}, "peaks_that_it_adds_in_that_gap": "none found", "bader_electrons_gained_by_the_electrode": -0.45, "bader_charges": {"La312": 2.0, "O166": -1.26, "O219": -1.25, "O213": -1.32, "O217": -1.3, "O165": -1.3, "O233": -1.29}, "their_changes_from_the_clean_stack": {"O166": 0.01, "O219": 0.01, "O213": 0.01, "O217": 0.01, "O165": 0.01, "O233": -0.01}, "spin_on_the_near_atoms_muB": 0.0, "shift_of_the_oxide's_bands_eV_by_distance_from_that_interface": {"5 Å": 0.12, "8 Å": -0.04, "11 Å": -0.09, "15 Å": -0.08, "19 Å": -0.04}}}, "run_times": ["search of the defect's forms with the learned potential PET-MAD (311 atoms): 395 s on 16 vCPUs (AMD EPYC).", "relaxation with r²SCAN, 6 runs (311 atoms): 142 to 1,331 s each on 16 vCPUs (AMD EPYC, Intel Xeon).", "single point with r²SCAN, 4 runs (311 atoms): 472 to 1,333 s each on 32 vCPUs (AMD EPYC, Intel Xeon).", "relaxations with a learned potential, and not DFT (311 atoms): 14 s on one shared H100.", "single point with HSE06 (311 atoms): 339 s on one H100.", "single point with HSE06 (311 atoms): 306 s on one H200.", "single point with LAK, 2 runs (311 atoms): 738 to 1,110 s each on 32 vCPUs (AMD EPYC, Intel Xeon).", "single point with PBEsol, 2 runs (311 atoms): 500 to 979 s each on 32 vCPUs (AMD EPYC, Intel Xeon)."]}